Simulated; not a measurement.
{"formula": "C15H19ClN2OS", "space_group": "P-1", "property": "relaxed structure and formation energy", "method": {"name": "r²SCAN+rVV10", "program": "dft", "known_error": "On molecular and organic crystals with hydrogen in our tests, none with a Hubbard U, it put 14 formation energies 0.1 eV per atom below their measured enthalpies, and made volumes 5% too small, on average. Its competing phases and elements may have used any of our builds. Put on one zero, their energies agreed within 0.13 meV per atom in nine of ten, but about one magnetic run in fifty ended in another state."}, "notes": ["The hull is built from a list of measured and predicted phases of these elements, in the same method. Most of those were relaxed by a learned potential and then loosely by DFT, which in a few left the potential's cell as it was.", "The formation energy leaves out zero-point energy, which matters with so much hydrogen, and in our tests those of compounds rich in N–H bonds lay 0.06 to 0.19 eV per atom below their measured enthalpies.", "The cohesive energy is relative to free atoms, and not to free molecules.", "An organic compound can lie far above the hull and still keep, since its bonds change only over high barriers.", "The groups are judged by their atoms' distances, and leave out bonds to metals.", "A label such as C1 counts that element's sites, in the structure's order.", "The formation energy is relative to graphite, H₂ molecules, O₂ molecules, N₂ molecules, orthorhombic S₈ and Cl₂ molecules.", "Our list of phases has no other structure of this formula, so none was compared.", "In a crystal of molecules, the gap in r²SCAN+rVV10 was typically 35 to 45% narrower than by G₀W₀ in our tests."], "structure": {"cell": {"a": 4.786, "b": 11.247, "c": 14.868, "alpha": 69.95, "beta": 84.02, "gamma": 80.98}, "sites": [["C", "2i", 0.0119, 0.0498, 0.3551], ["C", "2i", 0.0533, 0.6051, 0.0804], ["C", "2i", 0.0688, 0.1277, 0.1823], ["C", "2i", 0.1225, 0.9514, 0.8227], ["C", "2i", 0.1307, 0.1294, 0.2715], ["C", "2i", 0.1739, 0.0298, 0.6517], ["C", "2i", 0.1713, 0.3945, 0.7088], ["C", "2i", 0.2063, 0.2118, 0.0945], ["C", "2i", 0.2464, 0.03, 0.7396], ["C", "2i", 0.2684, 0.6096, 0.5944], ["C", "2i", 0.2949, 0.4671, 0.6099], ["C", "2i", 0.2853, 0.5614, 0.7731], ["C", "2i", 0.3166, 0.4191, 0.7864], ["C", "2i", 0.3486, 0.2277, 0.9274], ["C", "2i", 0.4068, 0.6339, 0.6735], ["H", "2i", 0.0216, 0.5351, 0.0484], ["H", "2i", 0.0564, 0.5741, 0.286], ["H", "2i", 0.0438, 0.6489, 0.5944], ["H", "2i", 0.0649, 0.0495, 0.4242], ["H", "2i", 0.0617, 0.5987, 0.7802], ["H", "2i", 0.1581, 0.681, 0.0286], ["H", "2i", 0.1784, 0.9514, 0.8916], ["H", "2i", 0.1891, 0.5575, 0.1402], ["H", "2i", 0.1904, 0.4496, 0.5544], ["H", "2i", 0.1968, 0.292, 0.7211], ["H", "2i", 0.2789, 0.0657, 0.0383], ["H", "2i", 0.2772, 0.1921, 0.2745], ["H", "2i", 0.3622, 0.6603, 0.5241], ["H", "2i", 0.3974, 0.09, 0.7438], ["H", "2i", 0.3781, 0.736, 0.6632], ["H", "2i", 0.392, 0.5773, 0.8289], ["H", "2i", 0.3643, 0.3958, 0.3314], ["H", "2i", 0.5194, 0.4295, 0.6036], ["H", "2i", 0.459, 0.6166, 0.2195], ["O", "2i", 0.2791, 0.3135, 0.0891], ["N", "2i", 0.2148, 0.3431, 0.8828], ["N", "2i", 0.245, 0.1635, 0.0194], ["S", "2i", 0.3728, 0.8463, 0.1213], ["Cl", "2i", 0.3223, 0.1321, 0.5478]], "relaxed_in": "r²SCAN+rVV10", "before_relaxation": {"source": "a measured one from the Crystallography Open Database", "space_group": "P-1", "cell": {"a": 5.042, "b": 11.368, "c": 15.139, "alpha": 69.86, "beta": 82.7, "gamma": 80.7}, "sites": [["C", "2i", 0.0327, 0.0404, 0.3505], ["C", "2i", 0.0483, 0.6113, 0.0754], ["C", "2i", 0.08, 0.1209, 0.1813], ["C", "2i", 0.1049, 0.9556, 0.8201], ["C", "2i", 0.1442, 0.1197, 0.2693], ["C", "2i", 0.1485, 0.0351, 0.6534], ["C", "2i", 0.1678, 0.4024, 0.715], ["C", "2i", 0.2084, 0.2057, 0.0951], ["C", "2i", 0.2217, 0.0326, 0.7385], ["C", "2i", 0.2624, 0.6166, 0.6069], ["C", "2i", 0.2809, 0.4782, 0.6173], ["C", "2i", 0.2949, 0.5591, 0.7805], ["C", "2i", 0.3114, 0.4193, 0.7914], ["C", "2i", 0.342, 0.228, 0.9273], ["C", "2i", 0.4081, 0.6324, 0.6836], ["H", "2i", 0.02, 0.5601, 0.0393], ["H", "2i", 0.0233, 0.5699, 0.2772], ["H", "2i", 0.0746, 0.6518, 0.6114], ["H", "2i", 0.0799, 0.0377, 0.4086], ["H", "2i", 0.1085, 0.593, 0.7902], ["H", "2i", 0.1382, 0.6813, 0.0354], ["H", "2i", 0.1513, 0.9549, 0.8779], ["H", "2i", 0.1572, 0.5614, 0.1262], ["H", "2i", 0.1809, 0.4694, 0.5697], ["H", "2i", 0.1899, 0.3137, 0.7211], ["H", "2i", 0.2004, 0.0889, 0.0278], ["H", "2i", 0.2624, 0.1729, 0.2722], ["H", "2i", 0.3427, 0.6624, 0.5453], ["H", "2i", 0.3486, 0.0823, 0.7407], ["H", "2i", 0.3899, 0.7212, 0.6771], ["H", "2i", 0.3955, 0.5679, 0.8279], ["H", "2i", 0.4015, 0.3969, 0.324], ["H", "2i", 0.4678, 0.4451, 0.6073], ["H", "2i", 0.4977, 0.6115, 0.2179], ["O", "2i", 0.2797, 0.3059, 0.0894], ["N", "2i", 0.214, 0.3413, 0.8859], ["N", "2i", 0.2435, 0.1627, 0.0182], ["S", "2i", 0.3915, 0.8443, 0.1218], ["Cl", "2i", 0.2888, 0.136, 0.5496]]}}, "values": {"formation_energy_eV_per_atom": -0.145, "energy_above_hull_meV_per_atom": 174, "cohesive_energy_eV_per_atom": 4.68, "band_gap_eV": 2.75, "gap_is_direct": false, "least_direct_gap_eV": 2.78, "density_g_per_cm3": 1.39, "volume_Å3_per_atom": 9.51, "magnetic_order": "none", "covalent_groups_of_non_metals_per_formula_unit": {"C15H19ClN2OS": 1}, "dimensions_of_bonding": 0, "is_polar": false, "nearest_neighbours_Å": {"H–N": 1.03, "C–H": 1.08, "C–O": 1.22, "C–N": 1.33, "C–C": 1.39, "C–S": 1.69, "C–Cl": 1.74}, "neighbours": {"C1, C4, C5 and C9": "1 H at 1.08 to 1.09 Å and 2 C at 1.39 to 1.40 Å (C–C–C 119 to 121°)", "C2": "3 H at 1.09 Å and 1 N at 1.46 Å", "C3": "3 C (2 at 1.40 and 1 at 1.48 Å)", "C6": "2 C at 1.39 Å (122° apart) and 1 Cl at 1.74 Å", "C7, C10, C11, C12 and C15": "2 H at 1.09 to 1.10 Å (106 to 107° apart) and 2 C at 1.53 Å (C–C–C 110 to 112°)", "C8": "1 O at 1.22 Å, 1 N at 1.39 Å and 1 C at 1.48 Å", "C13": "1 H at 1.09 Å, 1 N at 1.47 Å and 2 C at 1.53 Å", "C14": "2 N at 1.33 and 1.39 Å (117° apart) and 1 S at 1.69 Å", "H1, H2, H3, H4, H5, H6, H7, H8, H9, H10, H12, H13, H14, H15, H16, H17, H18 and H19": "1 C at 1.08 to 1.10 Å", "H11": "1 N at 1.03 Å, facing 1 S at 2.34 Å (N–H···S 165°)", "O": "1 C at 1.22 Å", "N1": "3 C (1 at 1.33, 1 at 1.46 and 1 at 1.47 Å)", "N2": "1 H at 1.03 Å and 2 C at 1.39 Å (C–N–C 125°)", "S": "1 C at 1.69 Å", "Cl": "1 C at 1.74 Å"}, "lowest_mixture_of_other_formulas": [{"formula": "C", "share_of_atoms": 0.327}, {"formula": "CH4", "space_group": "I-43m", "share_of_atoms": 0.288, "formation_energy_eV_per_atom": -0.258, "structure_is_from": "the Materials Project"}, {"formula": "NH4Cl", "space_group": "P-43m", "share_of_atoms": 0.154, "formation_energy_eV_per_atom": -0.706, "structure_is_from": "the Materials Project"}, {"formula": "(NH4)2S", "space_group": "Fm-3m", "share_of_atoms": 0.106, "formation_energy_eV_per_atom": -0.377, "structure_is_from": "OQMD"}, {"formula": "H2O", "space_group": "R-3", "share_of_atoms": 0.077, "formation_energy_eV_per_atom": -1.067, "structure_is_from": "the Materials Project"}, {"formula": "(NH4)2S5", "space_group": "P2_1/c", "share_of_atoms": 0.048, "formation_energy_eV_per_atom": -0.3, "structure_is_from": "the Materials Project"}], "energy_above_that_mixture_meV_per_atom": 174}, "measured": ["Measured at 298 K: a = 5.042 Å, b = 11.368 Å, c = 15.139 Å, α = 69.86°, β = 82.70° and γ = 80.70° (Acta Crystallographica E, 2011; COD 2231113). The relaxed volume is 7.5% smaller. In the measured cell, the relaxed fractional coordinates put every atom but H within 0.23 Å of its measured place, and every H within 0.46 Å. A measured place of H is often rough, above all where it was found with X-rays, which hardly see H and put it too near the atom that it is bonded to."], "notes_on_the_results": {"notes": ["DFT reaches this structure both by itself and after a learned potential has taken the relaxation's first steps. No distortion of lower symmetry was looked for, except any that an order of spins or orbitals brings, so the crystal may be unstable against one.", "Its volume ends 7% smaller than in the measured structure from which it began. The calculation leaves out thermal and zero-point expansion.", "The strongest bonds, judged by their lengths, form separate C₁₅H₁₉ON₂SCl groups, and the shortest contact between those is H–H at 1.90 Å. Between atoms other than H it is C–C at 3.25 Å.", "No moments survive from a start with parallel spins.", "The band gap is indirect, from the zone-boundary point k = (0.5, 0, 0.5) to Γ. The least direct gap lies at Γ. Here k is in the reciprocal axes of the conventional cell."]}, "run_times": {"relaxation_and_ground_state": ["The learned potential PET-MAD, first guess at the structure, which DFT may not use (78 atoms): 63 s on 4 vCPUs (AMD EPYC).", "r²SCAN+rVV10 single point, 2 runs (78 atoms, 16 k-points, spin-polarised): 17 to 24 s each on 16 vCPUs.", "r²SCAN+rVV10 relaxation, 4 runs (78 atoms): from 21 s (16 k-points, 2 steps) to 2.9 min (16 k-points, 15 steps) on 16 vCPUs (Intel Xeon), summing to 5.2 min.", "r²SCAN+rVV10 single point with band energies, 2 runs (78 atoms, 16 k-points): 19 s (bands at 22 k-points) and 87 s (bands at 79 k-points) on 16 vCPUs (Intel Xeon).", "Together these used 2.1 vCPU-hours."]}}